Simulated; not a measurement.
{"step": "AlH(CH3)2I* + TiI3* → Ti(CH3)I3* + AlH(CH3)I*", "face": "γ-TiAl(110)", "about": "Part of a network of reactions for the thermal atomic layer deposition of TiAl on itself. The slab was cut from the crystal at rev-vdW-DF2's lattice (a = 2.808, c = 4.064 Å), and is 8.4 Å thick, with its lowest 57% of atoms held and Al outermost. Its indices are those of the usual four-atom cell, whose a is √2 times that one. In rev-vdW-DF2 it had the lowest surface energy, by only 1 to 3%, of 8 endings of 5 low-index faces that aren't polar, each in its smallest cell, at chemical potentials midway between those of the film's equilibria with its two neighbouring solids. In rev-vdW-DF2's tests of this slab with Cl, CO and an adatom, a finer k-mesh than the energies' moved an energy of adsorption by up to 0.02 eV (1.3%), a wider cell (where the site was the same) by 0.02 eV (1.4%), and more held layers by 0.09 eV (6.0%), where the percentages are of those energies' mean size. The film is taken to be this form of the crystal, though it may grow in another, or be amorphous. The clean slab has no moment in rev-vdW-DF2, but r²SCAN+rVV10 has a magnetic state that is 5 meV an atom lower, which isn't used.", "method": "Plane-wave PAW DFT in our DFT code. rev-vdW-DF2 made the structures and vibrations, from starts that learned potentials proposed, and r²SCAN+rVV10, optB88-vdW and RPBE are single points on those structures. optB88-vdW is close kin to rev-vdW-DF2, so their agreement shows little, and RPBE has no dispersion, so it binds large fragments too weakly. A star marks what is adsorbed. Each fragment is alone in its cell on a clean face, where a film that grows is crowded and rough. Energies are electronic, with no zero-point energy unless they say so. The slab is Al48Ti36, with its lowest 48 atoms held, in a cell of 1.37 nm² by 25 Å, with a dipole correction. Its k-mesh is 2×2 shifted for structures and 3×3 for energies, which are extrapolated from a Gaussian smearing of 0.2 eV. Each energy had a search for lower electronic states. rev-vdW-DF2's also tested for a magnet, and the other methods have spin only where it found one. Wavenumbers are with the slab held still, so by the reduced mass the stretch of a bond to one of its atoms is too low, by up to about half where that atom is much the lighter. Reactants and products are each at their lowest found, and apart, from runs that aren't among those timed here. Atoms count as bonded within 1.22 times the sum of their covalent radii plus 0.1 Å, and hollows of different stacking aren't told apart.", "search": "The learned potential PET-MAD began 36 scans and 80 guesses with the bonds half made, and refined the lowest, which it also tried at 24 other places. Another learned potential climbed from 32 copies of the lowest tops. DFT tried 1 of the lowest paths, and a lower one may exist. Moves between sites and conformers are taken to be faster than the step. One calculator jumped between all these structures, which is the likely cause of any warning on its trajectory's energy.", "known_errors": ["Against 15 barriers of small molecules on Ru, Rh, Ir and NiAl, derived from measurements (three are those of functionals that match molecular beams, one of them RPBE), the mean absolute error was 0.41 eV (46% of the mean size) in rev-vdW-DF2, 0.50 (55%) in r²SCAN+rVV10, 0.35 (39%) in optB88-vdW and 0.16 (18%) in RPBE. On average rev-vdW-DF2 put the 7 from the gas 0.56 eV (77%) too low, the 5 splittings on the surface 0.29 eV (31%) too low and the 3 recombinations 0.28 eV (22%) too high. In rev-vdW-DF2, 29 differences between them of over 0.2 eV (0.87 on average) were 58% off, and 86% had the right sign. So rev-vdW-DF2 missed our pass mark (0.2 eV and 25%, with differences under 50% off and 85% right in sign). RPBE met it. Trends between faces are barely tested. No measured case had a halogen, a precursor or a large ligand, or was on Mo or a silicide.", "In all 26 whole reactions that were checked against tabulated enthalpies (of metal halides, carbonyls and RuO₄), all four methods put the way from the gaseous precursor to the film too far uphill, by a mean 1.6 to 1.9 eV a molecule (47% to 57% of the mean size). Their spread doesn't show this error, and how it's shared among the steps is unknown.", "A random 162 steps were searched again on PET-MAD alone, about three times as hard and from another seed. In rev-vdW-DF2 its top was over 0.1 eV lower (about 14% of a typical barrier) in 24, and that much higher in 11. Only 10 of the lower ones were converged saddles that lead to the products, and those were at most 0.5 eV lower.", "As a test of the program alone, VASP made r²SCAN+rVV10 single points on the same structures for 1099 steps of smaller fragments without spin. Its barriers differed from our DFT code's by a mean 0.004 eV (0.6% of their mean size), and by at most 0.03."], "outcome": "On the lowest proposed path DFT couldn't converge this step's saddle, so the barrier is only an estimate, which may be too high or too low. The top is no stationary point: DFT relaxed it with its reacting coordinates held where PET-MAD's path was highest, and with springs on any other bond within the adsorbate that was about to part. ", "in_rev-vdW-DF2": {"apart": {"AlH(CH3)2I*": "Al to 2 Al and 2 Ti; C to 1 Al; H to 1 Al and 1 Ti; I to 2 Al and 2 Ti", "TiI3*": "Ti to 4 Al and 1 Ti; I to 1 Al (×3)", "AlH(CH3)I*": "Al to 4 Al and 1 Ti; H to 1 Al; I to 1 Al", "Ti(CH3)I3*": "Ti to 4 Al and 1 Ti; C to 1 Al; I to 1 Al (×3)"}, "at_the_top": {"bonds_to_the_slab_Å": {"Al1–Al(s)": [2.63, 2.94, 2.98, 3.17], "Al1–Ti(s)": [2.65], "C2–Al(s)": [2.18], "H10–Ti(s)": [1.87, 2.07], "I11–Al(s)": [2.71], "Ti12–Ti(s)": [2.72], "Ti12–Al(s)": [2.84, 2.92, 2.94, 2.96], "I13–Al(s)": [2.82], "I14–Al(s)": [2.85], "I15–Al(s)": [2.72]}, "own_bonds_Å": {"Al1–C2": 2.26, "Al1–C6": 1.98, "Al1–H10": 1.9, "Al1–I11": 3.12, "Ti12–I13": 2.82, "Ti12–I14": 2.78, "Ti12–I15": 2.89}, "bader_charge_e": -2.54, "bader_charges_e": {"Al1": 1.41, "C2": -0.87, "C6": -0.71, "I11": -0.68, "Ti12": 1.01, "I13": -0.6, "I14": -0.6, "I15": -0.63}, "work_function_eV": {"clean": 4.29, "with_it": 4.54}, "d_band_centre_of_the_bonded_atoms_when_clean_eV": 1.13, "moment_of_the_cell_μB": 0.26, "largest_move_of_a_slab_atom_Å": 0.31, "wavenumbers_cm-1": "130i 13 23 30 38 44 56 68 75 82 88 94 98 105 111 145 154 174 184 193 213 221 244 265 276 371 511 606 615 644 660 898 1180 1214 1280 1336 1377 1387 1393 2788 2876 2909 2977 2984 3003", "structure_Å": "Al1 0.00 0.00 1.44; C2 1.50 1.41 2.37; H3 2.45 1.82 2.78; H4 1.45 0.54 3.05; H5 0.73 2.15 2.66; C6 -1.22 -0.12 2.99; H7 -0.67 -0.19 3.94; H8 -1.88 -1.00 2.92; H9 -1.87 0.77 3.05; H10 0.06 -1.40 0.15; I11 1.72 -2.27 2.71; Ti12 3.98 2.97 1.55; I13 2.25 4.86 2.72; I14 5.20 0.80 2.80; I15 6.06 4.56 2.77; Ti(s) -0.03 -0.11 -1.20; Al(s) -2.28 1.23 -0.04; Al(s) 1.90 1.36 0.23; Al(s) 2.14 -1.54 0.14; Al(s) -2.34 -1.50 -0.07; Ti(s) -0.11 -2.85 -1.32; Ti(s) 3.93 2.77 -1.16; Al(s) 5.98 1.33 0.11; Al(s) 6.09 4.16 0.08; Al(s) 1.77 4.14 0.04"}}, "doubts": ["Some of these results are doubtful; see the notes after them."], "notes_on_the_results": {"doubts": ["The top has a moment, but r²SCAN+rVV10 would make the whole slab a magnet. So that method ran without spin, and its energy includes rev-vdW-DF2's change with spin, of -0.00 eV.", "The top has a moment in RPBE that differs from rev-vdW-DF2's by over 2 μB, so that energy may include the slab's own magnetism."]}, "run_times": ["a search for a fragment's poses with the learned potential PET-MAD (95 atoms): 1,141 s on 16 vCPUs (AMD EPYC).", "a search for a step's saddles with the learned potential PET-MAD (99 atoms): 8,891 s on 16 vCPUs (Intel Xeon).", "rev-vdW-DF2 search for a saddle and its ends in our DFT code, with the learned potential PET-MAD choosing the steps (99 atoms): 9,687 s on 16 vCPUs (AMD EPYC).", "rev-vdW-DF2 relaxation of a slab in our DFT code (84 atoms): 24 s on 16 vCPUs (AMD EPYC).", "rev-vdW-DF2 single point on a slab in our DFT code, with a search for lower electronic states, 4 runs (84 to 99 atoms): 22 to 296 s each on 16 vCPUs (AMD EPYC, Intel Xeon).", "r²SCAN+rVV10 single point on a slab in our DFT code, with a search for lower electronic states, 2 runs (84 to 99 atoms): 85 to 216 s each on 16 vCPUs (AMD EPYC, Intel Xeon).", "optB88-vdW single point on a slab in our DFT code, with a search for lower electronic states, 2 runs (84 to 99 atoms): 35 to 559 s each on 16 vCPUs (AMD EPYC).", "RPBE single point on a slab in our DFT code, with a search for lower electronic states, 2 runs (84 to 99 atoms): 26 to 2,437 s each on 16 vCPUs (AMD EPYC, Intel Xeon).", "searches for saddles and their ends with a learned potential, and not DFT (99 atoms): 36 s on one shared H100.", "rev-vdW-DF2 force constants of an adsorbate by finite differences in our DFT code, 3 runs (99 atoms): 874 to 3,047 s each on 16 vCPUs (AMD EPYC, Intel Xeon)."]}